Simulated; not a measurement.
{"formula": "Ca2Au3Bi", "space_group": "Pmm2", "property": "orbital make-up of the electronic states", "method": {"name": "r²SCAN, with Löwdin's projections of the states", "program": "our DFT code", "known_error": "In our tests on 61 crystals, our DFT code and VASP agreed within 0.05 eV on a centre and 1 point on a share nine times in ten, but another choice of orbitals often changes a share by 10 to 60% of itself, and typically moves a centre by 0.1 eV, or by 0.3 for an early metal's d and 0.7 for a metal's p."}, "notes": ["Our DFT code projects the states on free atoms' orbitals, made orthogonal by Löwdin's method, and our own script averages over energy, so counts and shares are approximate.", "A shell's centre is the mean energy of the middle 80% of its filled states, over all its element's atoms, and its marks are the means around their 10% and 90% points. Its count includes its share of the bonds, so a formally empty shell has one too.", "Energies are from the Fermi level, and states are counted down to −12 eV, or −17 for Bi 6s and Bi 6p. A shell may have gaps between its marks, so its centre is a mean and needn't be a level. Weight in a distant band can pull a mark far out, and the centre too.", "Densities of states are of both spins, and are converged to about 5%, except beside narrow peaks and in dips. Those at the Fermi level are averaged over about 0.1 eV, so beside a steep edge they take in its tail.", "The rest of the states lies in shells that aren't named, such as most elements' outer s, or in no orbital, as between the atoms. Most metals' empty p shells aren't projected on, so their neighbours' counts and shares take in part of that weight.", "The empty d shell of Ca is projected on for the shares, and not for the counts.", "The d shell of Ca is wide enough to take in part of the neighbours' states, so its weight at the Fermi level can be too high.", "These states are calculated without spin–orbit coupling, which would split Au 5d and Bi 6p."], "values": {"filled_shells": {"Au 5d": {"electrons_per_atom": 9.8, "centre_eV": -4.42, "lower_mark_eV": -5.6, "upper_mark_eV": -3.1}, "Bi 6s": {"electrons_per_atom": 1.9, "centre_eV": -11.11, "lower_mark_eV": -11.9, "upper_mark_eV": -5.8}, "Bi 6p": {"electrons_per_atom": 4.0, "centre_eV": -2.73, "lower_mark_eV": -5.5, "upper_mark_eV": -0.6}}, "states_at_the_fermi_level_per_eV_per_atom": 0.34, "mean_states_per_eV_per_atom_in_ranges_from_the_fermi_level": {"−1.5 to 0 eV": 0.38, "−0.3 to 0 eV": 0.35, "0 to 0.3 eV": 0.3, "0 to 1.5 eV": 0.33}, "shares_at_the_fermi_level_percent": {"Ca 3d": 30, "Bi 6p": 22, "Au 5d": 7, "Bi 6s": 1, "the rest": 39}, "states_at_the_fermi_level_per_eV_per_atom_of_its_element": {"Ca 3d": 0.31, "Au 5d": 0.049, "Bi 6s": 0.026, "Bi 6p": 0.45}}, "structure": {"cell": {"a": 3.585, "b": 4.674, "c": 8.681}, "sites": [["Ca", "1a", 0, 0, 0], ["Ca", "1b", 0, 0.5, 0.4378], ["Au", "1c", 0.5, 0, 0.297], ["Au", "1c", 0.5, 0, 0.6099], ["Au", "1d", 0.5, 0.5, 0.1316], ["Bi", "1d", 0.5, 0.5, 0.795]], "relaxed_in": "r²SCAN", "starting_structure": "a calculated one from the Alexandria database"}, "ground_state": {"method": "r²SCAN", "program": "our DFT code", "energy_above_hull_meV_per_atom": 58, "magnetic_order": "none"}, "notes_on_the_results": {"notes": ["Within 1.5 eV of the Fermi level the density of states, per eV and atom and averaged over about 0.1 eV, is highest (0.44) at +1.25 eV. Within 1.5 eV of the Fermi level it is lowest (0.24) at +0.60 eV."]}, "run_times": {"this_property": ["Our DFT code, r²SCAN single point with density of states, 2 runs (6 atoms, 320 k-points, 2,016-point k-mesh for the density of states): 28 to 29 s each on 16 vCPUs (AMD EPYC).", "Of these, the runs added for the analysis of the shells (methods run: r²SCAN) used 7.5 vCPU-minutes.", "Of these, the runs added for the analysis of the Fermi level (methods run: r²SCAN) used 7.7 vCPU-minutes.", "A calculation may also rest on runs that weren't added for it."]}}